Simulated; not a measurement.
{"series": "Oxygen vacancies in amorphous In–Ga–Sn oxides with Ga:Sn = 1:1", "what_changes": "In's share of the cations, with the O that keeps every cation fully oxidised, and the cells' size and rate of cooling where the members' names differ in them. Size alone can do as much as a cation, since In-rich cells of 60 metal atoms quenched 2 to 3% denser than those of 72. Films of In, Ga and Zn alone, but for In₂O₃ in its smaller cells, were quenched by another version of the learned potential", "about": "These values are gathered from the members' own records, and the series may have further members that aren't given here. A pair of members is compared in the methods that have both. The methods disagree on it if two put it in opposite orders, each by more than any stated margin, and it's otherwise too close to tell if one is within that margin. Signs are counted likewise. A percentage is null where the mean size is within the margin. Agreement between methods doesn't show that they're right.", "quantities": [{"quantity": "the share of sites that aren't at charge +2 with the Fermi level at the conduction edge, before any hop, in %", "methods_and_checks": ["Plane-wave PAW DFT, in periodic amorphous cells of 52 to 72 metal atoms that a learned potential quenched and r²SCAN relaxed. r²SCAN found the structures, and the hybrids are single points there. DD-PBE0 has 1/ε∞ of exact exchange, and HISS is a double range-separated hybrid. \"HSE06, relaxed\" is no single point, but has each structure converged again in HSE06. At each charge DFT relaxed starting structures about the site, and for a full shell that stayed there a learned potential proposed more. The lowest form at the site was taken, which needn't be the lowest in the cell. Where hops were searched, it then settled, step by step, into any lower minimum that it reaches with its electrons kept, either over less than 0.2 eV or, if that minimum is no hop away, by a way no higher than its lowest hop. Values are for the settled form unless they say otherwise. A vacancy lies at that O site of the perfect film which is left over when all O are matched to those by the least movement, so it can move while trapped electrons stay on some of the same metals. An ionised one often settles at another site, and its main level then includes that move. Annealing, which wasn't done, would let an ionised one find lower sites and the glass close up further about it, and so raise its levels. Where no other start held two electrons, some moved metals or an O by 1 to 3 Å to make room for them, and how fast such a form arises is unknown. A formation energy has the Fermi level at the conduction edge, counts O from ½O₂ and H from ½H₂ at rest, and has Kumagai and Oba's correction for a charge's images. A level (q/q′) is the Fermi level at which those charges tie. Levels are counted from the same method's conduction edge in the perfect cell, with its atoms at rest, so a negative one is in the gap and a positive one in the band. A site that traps nothing in r²SCAN counts as a donor in the hybrids too, in which no search was made. A random sample of defects was repeated, across some tens of amorphous oxides of In or Sn with various other cations. From each method's conduction edge, 136 levels lay on average 0.53 eV higher in r²SCAN than in the RPA with G₀W₀'s edge, and 0.38 higher in HSE06 (20 and 14% of G₀W₀'s gap). DD-PBE0's and HISS's differed from the RPA's by 2 and 4% of it (root mean squares), though their gaps are 19 and 23% wider. None of those was a one-electron level, or that of a hydroxyl's own search. Shallow forms may ionise in a larger cell. Nothing that this method gives for defects in this film has been checked against measurements. Against six measured amorphous oxides with Sn or Mg, HSE06's gaps were on average 31% too narrow, and HISS's and DD-PBE0's 12 and 15% off (root mean squares). What follows is of the same method in oxides of In, Ga and Zn alone. We found no measured thermodynamic level or formation energy of this defect in an amorphous film, so those and their trends with composition are unchecked. In crystalline ZnO, each method makes the vacancy deep, with no stable +1 charge, as is observed. Its filled level's depth there was 32% (1.0 eV) less than its absorption peak's energy in HSE06, which misses our bar of 0.8 eV, and 9 to 11% less in DD-PBE0 and HISS. With no bar set, 53 neutral vacancies' filled levels in amorphous InGaZnO₄ were compared with the mean optical depths of states in two sorts of transistor, which were put down to vacancies only by comparison with DFT. On average HSE06's were 17 and 31% too shallow, DD-PBE0's 36 and 13% too deep, and HISS's within 15%. HSE06's gap of amorphous InGaZnO₄ is 21% under measured ones, and DD-PBE0's and HISS's are 8 to 9% over."], "members": [{"member": "Ga:Sn = 1:1, in cells of 154 atoms, cooled at 30 K/ps", "note": "Of 12 sites.", "r²SCAN": 25.0, "HSE06": 42.0, "DD-PBE0": 75.0, "HISS": 67.0}, {"member": "In:Ga:Sn = 1:1:1, in cells of 152 atoms, cooled at 30 K/ps", "note": "Of 12 sites.", "r²SCAN": 17.0, "HSE06": 25.0, "DD-PBE0": 42.0}, {"member": "In:Ga:Sn = 4:1:1, in cells of 155 atoms, cooled at 30 K/ps", "note": "Of 24 sites.", "r²SCAN": 8.0, "HSE06": 12.0, "DD-PBE0": 21.0, "HISS": 21.0}, {"member": "In₂O₃, in cells of 150 atoms, cooled at 30 K/ps", "note": "Of 24 sites.", "r²SCAN": 0.0, "HSE06": 0.0, "DD-PBE0": 0.0, "HISS": 0.0}]}, {"quantity": "the mean over sites of the level (+2/0) from the conduction edge, in eV", "methods_and_checks": ["Plane-wave PAW DFT, in periodic amorphous cells of 52 to 72 metal atoms that a learned potential quenched and r²SCAN relaxed. r²SCAN found the structures, and the hybrids are single points there. DD-PBE0 has 1/ε∞ of exact exchange, and HISS is a double range-separated hybrid. \"HSE06, relaxed\" is no single point, but has each structure converged again in HSE06. At each charge DFT relaxed starting structures about the site, and for a full shell that stayed there a learned potential proposed more. The lowest form at the site was taken, which needn't be the lowest in the cell. Where hops were searched, it then settled, step by step, into any lower minimum that it reaches with its electrons kept, either over less than 0.2 eV or, if that minimum is no hop away, by a way no higher than its lowest hop. Values are for the settled form unless they say otherwise. A vacancy lies at that O site of the perfect film which is left over when all O are matched to those by the least movement, so it can move while trapped electrons stay on some of the same metals. An ionised one often settles at another site, and its main level then includes that move. Annealing, which wasn't done, would let an ionised one find lower sites and the glass close up further about it, and so raise its levels. Where no other start held two electrons, some moved metals or an O by 1 to 3 Å to make room for them, and how fast such a form arises is unknown. A formation energy has the Fermi level at the conduction edge, counts O from ½O₂ and H from ½H₂ at rest, and has Kumagai and Oba's correction for a charge's images. A level (q/q′) is the Fermi level at which those charges tie. Levels are counted from the same method's conduction edge in the perfect cell, with its atoms at rest, so a negative one is in the gap and a positive one in the band. A site that has no such form, as one that traps nothing, has no value. Two sites of a cell that give the same values, as where they lead to one form, count once. The methods share their sites, so they can agree on a difference that is only the sites' scatter, and the margin is only about one standard error of a difference. A random sample of defects was repeated, across some tens of amorphous oxides of In or Sn with various other cations. From each method's conduction edge, 136 levels lay on average 0.53 eV higher in r²SCAN than in the RPA with G₀W₀'s edge, and 0.38 higher in HSE06 (20 and 14% of G₀W₀'s gap). DD-PBE0's and HISS's differed from the RPA's by 2 and 4% of it (root mean squares), though their gaps are 19 and 23% wider. None of those was a one-electron level, or that of a hydroxyl's own search. Shallow forms may ionise in a larger cell. Nothing that this method gives for defects in this film has been checked against measurements. Against six measured amorphous oxides with Sn or Mg, HSE06's gaps were on average 31% too narrow, and HISS's and DD-PBE0's 12 and 15% off (root mean squares). What follows is of the same method in oxides of In, Ga and Zn alone. We found no measured thermodynamic level or formation energy of this defect in an amorphous film, so those and their trends with composition are unchecked. In crystalline ZnO, each method makes the vacancy deep, with no stable +1 charge, as is observed. Its filled level's depth there was 32% (1.0 eV) less than its absorption peak's energy in HSE06, which misses our bar of 0.8 eV, and 9 to 11% less in DD-PBE0 and HISS. With no bar set, 53 neutral vacancies' filled levels in amorphous InGaZnO₄ were compared with the mean optical depths of states in two sorts of transistor, which were put down to vacancies only by comparison with DFT. On average HSE06's were 17 and 31% too shallow, DD-PBE0's 36 and 13% too deep, and HISS's within 15%. HSE06's gap of amorphous InGaZnO₄ is 21% under measured ones, and DD-PBE0's and HISS's are 8 to 9% over."], "members": [{"member": "Ga:Sn = 1:1, in cells of 154 atoms, cooled at 30 K/ps", "note": "Over 12 of 12 sites, with a standard error of about 0.17. At 1 of the film's sites the form at charge 0 lies over 1 eV above another trap that its search found, and such sites raise the mean. At 1 of those 12 sites it rests on a form that is shallow in r²SCAN, with a filled level over the conduction edge or within 0.3 eV of it, and half or more of such forms ionised in a larger cell of an In–Ga–Zn oxide.", "r²SCAN": 0.23, "HSE06": 0.06, "DD-PBE0": -0.34, "HISS": -0.24, "HSE06, relaxed": 0.0}, {"member": "In:Ga:Sn = 1:1:1, in cells of 152 atoms, cooled at 30 K/ps", "note": "Over 11 of 12 sites, with a standard error of about 0.14. At 1 of those 11 sites it rests on a form that is shallow in r²SCAN, with a filled level over the conduction edge or within 0.3 eV of it, and half or more of such forms ionised in a larger cell of an In–Ga–Zn oxide.", "r²SCAN": 0.53, "HSE06": 0.37, "DD-PBE0": 0.0, "HISS": 0.05, "HSE06, relaxed": 0.32}, {"member": "In:Ga:Sn = 4:1:1, in cells of 155 atoms, cooled at 30 K/ps", "note": "Over 22 of 24 sites, with a standard error of about 0.10. It leaves out the 2 at which r²SCAN traps nothing, and so is probably too deep for the film as a whole. At 9 of those 22 sites it rests on a form that is shallow in r²SCAN, with a filled level over the conduction edge or within 0.3 eV of it, and half or more of such forms ionised in a larger cell of an In–Ga–Zn oxide.", "r²SCAN": 0.67, "HSE06": 0.54, "DD-PBE0": 0.23, "HISS": 0.25, "HSE06, relaxed": 0.49}, {"member": "In₂O₃, in cells of 150 atoms, cooled at 30 K/ps", "note": "Over 15 of 24 sites, with a standard error of about 0.08. It leaves out the 8 at which r²SCAN traps nothing, and so is probably too deep for the film as a whole. At 11 of those 15 sites it rests on a form that is shallow in r²SCAN, with a filled level over the conduction edge or within 0.3 eV of it, and half or more of such forms ionised in a larger cell of an In–Ga–Zn oxide.", "r²SCAN": 1.08, "HSE06": 0.94, "DD-PBE0": 0.69, "HISS": 0.64, "HSE06, relaxed": 0.91}], "agreement": {"margin": 0.23, "all methods": {"on_each_member's_sign": {"agree": 1, "disagree": 0, "too_close_to_tell": 3}, "on_each_pair's_order": {"agree": 5, "disagree": 0, "too_close_to_tell": 1}}, "HSE06 against r²SCAN": {"on_each_member's_sign": {"agree": 3, "disagree": 0, "too_close_to_tell": 1}, "on_each_pair's_order": {"agree": 5, "disagree": 0, "too_close_to_tell": 1}, "mean_difference": -0.15, "mean_absolute_difference_as_percent_of_the_mean_size": 23.9, "mean_absolute_difference_in_changes_between_members_as_percent_of_their_mean_size": 5.2}, "DD-PBE0 against r²SCAN": {"on_each_member's_sign": {"agree": 1, "disagree": 0, "too_close_to_tell": 3}, "on_each_pair's_order": {"agree": 5, "disagree": 0, "too_close_to_tell": 1}, "mean_difference": -0.483, "mean_absolute_difference_as_percent_of_the_mean_size": 76.9, "mean_absolute_difference_in_changes_between_members_as_percent_of_their_mean_size": 23.4}, "HISS against r²SCAN": {"on_each_member's_sign": {"agree": 2, "disagree": 0, "too_close_to_tell": 2}, "on_each_pair's_order": {"agree": 5, "disagree": 0, "too_close_to_tell": 1}, "mean_difference": -0.453, "mean_absolute_difference_as_percent_of_the_mean_size": 72.1, "mean_absolute_difference_in_changes_between_members_as_percent_of_their_mean_size": 7.8}, "HSE06, relaxed against r²SCAN": {"on_each_member's_sign": {"agree": 3, "disagree": 0, "too_close_to_tell": 1}, "on_each_pair's_order": {"agree": 5, "disagree": 0, "too_close_to_tell": 1}, "mean_difference": -0.198, "mean_absolute_difference_as_percent_of_the_mean_size": 31.5, "mean_absolute_difference_in_changes_between_members_as_percent_of_their_mean_size": 7.8}}}, {"quantity": "the mean over sites of the level (+2/0) from the conduction edge once each charge has made the most downhill of its lowest few hops, if any, in eV", "methods_and_checks": ["Plane-wave PAW DFT, in periodic amorphous cells of 52 to 72 metal atoms that a learned potential quenched and r²SCAN relaxed. r²SCAN found the structures, and the hybrids are single points there. DD-PBE0 has 1/ε∞ of exact exchange, and HISS is a double range-separated hybrid. \"HSE06, relaxed\" is no single point, but has each structure converged again in HSE06. At each charge DFT relaxed starting structures about the site, and for a full shell that stayed there a learned potential proposed more. The lowest form at the site was taken, which needn't be the lowest in the cell. Where hops were searched, it then settled, step by step, into any lower minimum that it reaches with its electrons kept, either over less than 0.2 eV or, if that minimum is no hop away, by a way no higher than its lowest hop. Values are for the settled form unless they say otherwise. A vacancy lies at that O site of the perfect film which is left over when all O are matched to those by the least movement, so it can move while trapped electrons stay on some of the same metals. An ionised one often settles at another site, and its main level then includes that move. Annealing, which wasn't done, would let an ionised one find lower sites and the glass close up further about it, and so raise its levels. Where no other start held two electrons, some moved metals or an O by 1 to 3 Å to make room for them, and how fast such a form arises is unknown. A formation energy has the Fermi level at the conduction edge, counts O from ½O₂ and H from ½H₂ at rest, and has Kumagai and Oba's correction for a charge's images. A level (q/q′) is the Fermi level at which those charges tie. Levels are counted from the same method's conduction edge in the perfect cell, with its atoms at rest, so a negative one is in the gap and a positive one in the band. A site that has no such form, as one that traps nothing, has no value. Two sites of a cell that give the same values, as where they lead to one form, count once. The methods share their sites, so they can agree on a difference that is only the sites' scatter, and the margin is only about one standard error of a difference. A random sample of defects was repeated, across some tens of amorphous oxides of In or Sn with various other cations. From each method's conduction edge, 136 levels lay on average 0.53 eV higher in r²SCAN than in the RPA with G₀W₀'s edge, and 0.38 higher in HSE06 (20 and 14% of G₀W₀'s gap). DD-PBE0's and HISS's differed from the RPA's by 2 and 4% of it (root mean squares), though their gaps are 19 and 23% wider. None of those was a one-electron level, or that of a hydroxyl's own search. Shallow forms may ionise in a larger cell. Nothing that this method gives for defects in this film has been checked against measurements. Against six measured amorphous oxides with Sn or Mg, HSE06's gaps were on average 31% too narrow, and HISS's and DD-PBE0's 12 and 15% off (root mean squares). What follows is of the same method in oxides of In, Ga and Zn alone. We found no measured thermodynamic level or formation energy of this defect in an amorphous film, so those and their trends with composition are unchecked. In crystalline ZnO, each method makes the vacancy deep, with no stable +1 charge, as is observed. Its filled level's depth there was 32% (1.0 eV) less than its absorption peak's energy in HSE06, which misses our bar of 0.8 eV, and 9 to 11% less in DD-PBE0 and HISS. With no bar set, 53 neutral vacancies' filled levels in amorphous InGaZnO₄ were compared with the mean optical depths of states in two sorts of transistor, which were put down to vacancies only by comparison with DFT. On average HSE06's were 17 and 31% too shallow, DD-PBE0's 36 and 13% too deep, and HISS's within 15%. HSE06's gap of amorphous InGaZnO₄ is 21% under measured ones, and DD-PBE0's and HISS's are 8 to 9% over."], "members": [{"member": "Ga:Sn = 1:1, in cells of 154 atoms, cooled at 30 K/ps", "note": "Over 12 of 12 sites, with a standard error of about 0.16. At 1 of the film's sites the form at charge 0 lies over 1 eV above another trap that its search found, and such sites raise the mean. At 1 of those 12 sites it rests on a form that is shallow in r²SCAN, with a filled level over the conduction edge or within 0.3 eV of it, and half or more of such forms ionised in a larger cell of an In–Ga–Zn oxide.", "r²SCAN": 0.38, "HSE06": 0.2, "DD-PBE0": -0.21, "HISS": -0.12, "HSE06, relaxed": 0.14}, {"member": "In:Ga:Sn = 1:1:1, in cells of 152 atoms, cooled at 30 K/ps", "note": "Over 10 of 12 sites, with a standard error of about 0.14. At 1 of those 10 sites it rests on a form that is shallow in r²SCAN, with a filled level over the conduction edge or within 0.3 eV of it, and half or more of such forms ionised in a larger cell of an In–Ga–Zn oxide.", "r²SCAN": 0.53, "HSE06": 0.38, "DD-PBE0": 0.01, "HISS": 0.07, "HSE06, relaxed": 0.33}, {"member": "In:Ga:Sn = 4:1:1, in cells of 155 atoms, cooled at 30 K/ps", "note": "Over 21 of 24 sites, with a standard error of about 0.10. It leaves out the 2 at which r²SCAN traps nothing, and so is probably too deep for the film as a whole. At 8 of those 21 sites it rests on a form that is shallow in r²SCAN, with a filled level over the conduction edge or within 0.3 eV of it, and half or more of such forms ionised in a larger cell of an In–Ga–Zn oxide.", "r²SCAN": 0.95, "HSE06": 0.81, "DD-PBE0": 0.49, "HISS": 0.51, "HSE06, relaxed": 0.76}, {"member": "In₂O₃, in cells of 150 atoms, cooled at 30 K/ps", "note": "Over 15 of 24 sites, with a standard error of about 0.05. It leaves out the 8 at which r²SCAN traps nothing, and so is probably too deep for the film as a whole. At 11 of those 15 sites it rests on a form that is shallow in r²SCAN, with a filled level over the conduction edge or within 0.3 eV of it, and half or more of such forms ionised in a larger cell of an In–Ga–Zn oxide.", "r²SCAN": 1.19, "HSE06": 1.07, "DD-PBE0": 0.81, "HISS": 0.79, "HSE06, relaxed": 1.03}], "agreement": {"margin": 0.22, "all methods": {"on_each_member's_sign": {"agree": 2, "disagree": 0, "too_close_to_tell": 2}, "on_each_pair's_order": {"agree": 5, "disagree": 0, "too_close_to_tell": 1}}, "HSE06 against r²SCAN": {"on_each_member's_sign": {"agree": 3, "disagree": 0, "too_close_to_tell": 1}, "on_each_pair's_order": {"agree": 5, "disagree": 0, "too_close_to_tell": 1}, "mean_difference": -0.147, "mean_absolute_difference_as_percent_of_the_mean_size": 19.3, "mean_absolute_difference_in_changes_between_members_as_percent_of_their_mean_size": 6.7}, "DD-PBE0 against r²SCAN": {"on_each_member's_sign": {"agree": 2, "disagree": 0, "too_close_to_tell": 2}, "on_each_pair's_order": {"agree": 5, "disagree": 0, "too_close_to_tell": 1}, "mean_difference": -0.487, "mean_absolute_difference_as_percent_of_the_mean_size": 63.9, "mean_absolute_difference_in_changes_between_members_as_percent_of_their_mean_size": 24.2}, "HISS against r²SCAN": {"on_each_member's_sign": {"agree": 2, "disagree": 0, "too_close_to_tell": 2}, "on_each_pair's_order": {"agree": 5, "disagree": 0, "too_close_to_tell": 1}, "mean_difference": -0.45, "mean_absolute_difference_as_percent_of_the_mean_size": 59.0, "mean_absolute_difference_in_changes_between_members_as_percent_of_their_mean_size": 11.2}, "HSE06, relaxed against r²SCAN": {"on_each_member's_sign": {"agree": 3, "disagree": 0, "too_close_to_tell": 1}, "on_each_pair's_order": {"agree": 5, "disagree": 0, "too_close_to_tell": 1}, "mean_difference": -0.197, "mean_absolute_difference_as_percent_of_the_mean_size": 25.9, "mean_absolute_difference_in_changes_between_members_as_percent_of_their_mean_size": 8.8}}}, {"quantity": "the mean over sites of the level (+2/0) from the conduction edge with both charges at the chosen site, before any settling elsewhere, in eV", "methods_and_checks": ["Plane-wave PAW DFT, in periodic amorphous cells of 52 to 72 metal atoms that a learned potential quenched and r²SCAN relaxed. r²SCAN found the structures, and the hybrids are single points there. DD-PBE0 has 1/ε∞ of exact exchange, and HISS is a double range-separated hybrid. \"HSE06, relaxed\" is no single point, but has each structure converged again in HSE06. At each charge DFT relaxed starting structures about the site, and for a full shell that stayed there a learned potential proposed more. The lowest form at the site was taken, which needn't be the lowest in the cell. Where hops were searched, it then settled, step by step, into any lower minimum that it reaches with its electrons kept, either over less than 0.2 eV or, if that minimum is no hop away, by a way no higher than its lowest hop. Values are for the settled form unless they say otherwise. A vacancy lies at that O site of the perfect film which is left over when all O are matched to those by the least movement, so it can move while trapped electrons stay on some of the same metals. An ionised one often settles at another site, and its main level then includes that move. Annealing, which wasn't done, would let an ionised one find lower sites and the glass close up further about it, and so raise its levels. Where no other start held two electrons, some moved metals or an O by 1 to 3 Å to make room for them, and how fast such a form arises is unknown. A formation energy has the Fermi level at the conduction edge, counts O from ½O₂ and H from ½H₂ at rest, and has Kumagai and Oba's correction for a charge's images. A level (q/q′) is the Fermi level at which those charges tie. Levels are counted from the same method's conduction edge in the perfect cell, with its atoms at rest, so a negative one is in the gap and a positive one in the band. A site that has no such form, as one that traps nothing, has no value. Two sites of a cell that give the same values, as where they lead to one form, count once. The methods share their sites, so they can agree on a difference that is only the sites' scatter, and the margin is only about one standard error of a difference. A random sample of defects was repeated, across some tens of amorphous oxides of In or Sn with various other cations. From each method's conduction edge, 136 levels lay on average 0.53 eV higher in r²SCAN than in the RPA with G₀W₀'s edge, and 0.38 higher in HSE06 (20 and 14% of G₀W₀'s gap). DD-PBE0's and HISS's differed from the RPA's by 2 and 4% of it (root mean squares), though their gaps are 19 and 23% wider. None of those was a one-electron level, or that of a hydroxyl's own search. Shallow forms may ionise in a larger cell. Nothing that this method gives for defects in this film has been checked against measurements. Against six measured amorphous oxides with Sn or Mg, HSE06's gaps were on average 31% too narrow, and HISS's and DD-PBE0's 12 and 15% off (root mean squares). What follows is of the same method in oxides of In, Ga and Zn alone. We found no measured thermodynamic level or formation energy of this defect in an amorphous film, so those and their trends with composition are unchecked. In crystalline ZnO, each method makes the vacancy deep, with no stable +1 charge, as is observed. Its filled level's depth there was 32% (1.0 eV) less than its absorption peak's energy in HSE06, which misses our bar of 0.8 eV, and 9 to 11% less in DD-PBE0 and HISS. With no bar set, 53 neutral vacancies' filled levels in amorphous InGaZnO₄ were compared with the mean optical depths of states in two sorts of transistor, which were put down to vacancies only by comparison with DFT. On average HSE06's were 17 and 31% too shallow, DD-PBE0's 36 and 13% too deep, and HISS's within 15%. HSE06's gap of amorphous InGaZnO₄ is 21% under measured ones, and DD-PBE0's and HISS's are 8 to 9% over."], "members": [{"member": "Ga:Sn = 1:1, in cells of 154 atoms, cooled at 30 K/ps", "note": "Over 12 of 12 sites, with a standard error of about 0.14. At 1 of the film's sites the form at charge 0 lies over 1 eV above another trap that its search found, and such sites raise the mean. At 1 of those 12 sites it rests on a form that is shallow in r²SCAN, with a filled level over the conduction edge or within 0.3 eV of it, and half or more of such forms ionised in a larger cell of an In–Ga–Zn oxide.", "r²SCAN": 0.0, "HSE06": -0.16, "DD-PBE0": -0.57, "HISS": -0.49, "HSE06, relaxed": -0.22}, {"member": "In:Ga:Sn = 1:1:1, in cells of 152 atoms, cooled at 30 K/ps", "note": "Over 10 of 12 sites, with a standard error of about 0.11. At 1 of those 10 sites it rests on a form that is shallow in r²SCAN, with a filled level over the conduction edge or within 0.3 eV of it, and half or more of such forms ionised in a larger cell of an In–Ga–Zn oxide.", "r²SCAN": 0.4, "HSE06": 0.22, "DD-PBE0": -0.15, "HISS": -0.12, "HSE06, relaxed": 0.17}, {"member": "In:Ga:Sn = 4:1:1, in cells of 155 atoms, cooled at 30 K/ps", "note": "Over 22 of 24 sites, with a standard error of about 0.06. It leaves out the 2 at which r²SCAN traps nothing, and so is probably too deep for the film as a whole. At 9 of those 22 sites it rests on a form that is shallow in r²SCAN, with a filled level over the conduction edge or within 0.3 eV of it, and half or more of such forms ionised in a larger cell of an In–Ga–Zn oxide.", "r²SCAN": 0.42, "HSE06": 0.29, "DD-PBE0": -0.03, "HISS": -0.02, "HSE06, relaxed": 0.24}, {"member": "In₂O₃, in cells of 150 atoms, cooled at 30 K/ps", "note": "Over 11 of 24 sites, with a standard error of about 0.07. It leaves out the 8 at which r²SCAN traps nothing, and so is probably too deep for the film as a whole. At 9 of those 11 sites it rests on a form that is shallow in r²SCAN, with a filled level over the conduction edge or within 0.3 eV of it, and half or more of such forms ionised in a larger cell of an In–Ga–Zn oxide.", "r²SCAN": 0.83, "HSE06": 0.7, "DD-PBE0": 0.44, "HISS": 0.4, "HSE06, relaxed": 0.66}], "agreement": {"margin": 0.19, "all methods": {"on_each_member's_sign": {"agree": 1, "disagree": 0, "too_close_to_tell": 3}, "on_each_pair's_order": {"agree": 5, "disagree": 0, "too_close_to_tell": 1}}, "HSE06 against r²SCAN": {"on_each_member's_sign": {"agree": 3, "disagree": 0, "too_close_to_tell": 1}, "on_each_pair's_order": {"agree": 5, "disagree": 0, "too_close_to_tell": 1}, "mean_difference": -0.15, "mean_absolute_difference_as_percent_of_the_mean_size": 36.4, "mean_absolute_difference_in_changes_between_members_as_percent_of_their_mean_size": 7.2}, "DD-PBE0 against r²SCAN": {"on_each_member's_sign": {"agree": 1, "disagree": 0, "too_close_to_tell": 3}, "on_each_pair's_order": {"agree": 5, "disagree": 0, "too_close_to_tell": 1}, "mean_difference": -0.49, "mean_absolute_difference_as_percent_of_the_mean_size": 118.8, "mean_absolute_difference_in_changes_between_members_as_percent_of_their_mean_size": 25.5}, "HISS against r²SCAN": {"on_each_member's_sign": {"agree": 1, "disagree": 0, "too_close_to_tell": 3}, "on_each_pair's_order": {"agree": 5, "disagree": 0, "too_close_to_tell": 1}, "mean_difference": -0.47, "mean_absolute_difference_as_percent_of_the_mean_size": 113.9, "mean_absolute_difference_in_changes_between_members_as_percent_of_their_mean_size": 12.7}, "HSE06, relaxed against r²SCAN": {"on_each_member's_sign": {"agree": 2, "disagree": 0, "too_close_to_tell": 2}, "on_each_pair's_order": {"agree": 5, "disagree": 0, "too_close_to_tell": 1}, "mean_difference": -0.2, "mean_absolute_difference_as_percent_of_the_mean_size": 48.5, "mean_absolute_difference_in_changes_between_members_as_percent_of_their_mean_size": 8.8}}}, {"quantity": "the mean over sites of the formation energy at charge +2, in eV", "methods_and_checks": ["Plane-wave PAW DFT, in periodic amorphous cells of 52 to 72 metal atoms that a learned potential quenched and r²SCAN relaxed. r²SCAN found the structures, and the hybrids are single points there. DD-PBE0 has 1/ε∞ of exact exchange, and HISS is a double range-separated hybrid. \"HSE06, relaxed\" is no single point, but has each structure converged again in HSE06. At each charge DFT relaxed starting structures about the site, and for a full shell that stayed there a learned potential proposed more. The lowest form at the site was taken, which needn't be the lowest in the cell. Where hops were searched, it then settled, step by step, into any lower minimum that it reaches with its electrons kept, either over less than 0.2 eV or, if that minimum is no hop away, by a way no higher than its lowest hop. Values are for the settled form unless they say otherwise. A vacancy lies at that O site of the perfect film which is left over when all O are matched to those by the least movement, so it can move while trapped electrons stay on some of the same metals. An ionised one often settles at another site, and its main level then includes that move. Annealing, which wasn't done, would let an ionised one find lower sites and the glass close up further about it, and so raise its levels. Where no other start held two electrons, some moved metals or an O by 1 to 3 Å to make room for them, and how fast such a form arises is unknown. A formation energy has the Fermi level at the conduction edge, counts O from ½O₂ and H from ½H₂ at rest, and has Kumagai and Oba's correction for a charge's images. A level (q/q′) is the Fermi level at which those charges tie. Levels are counted from the same method's conduction edge in the perfect cell, with its atoms at rest, so a negative one is in the gap and a positive one in the band. A site that has no such form, as one that traps nothing, has no value. Two sites of a cell that give the same values, as where they lead to one form, count once. The methods share their sites, so they can agree on a difference that is only the sites' scatter, and the margin is only about one standard error of a difference. A random sample of defects was repeated, across some tens of amorphous oxides of In or Sn with various other cations. From each method's conduction edge, 136 levels lay on average 0.53 eV higher in r²SCAN than in the RPA with G₀W₀'s edge, and 0.38 higher in HSE06 (20 and 14% of G₀W₀'s gap). DD-PBE0's and HISS's differed from the RPA's by 2 and 4% of it (root mean squares), though their gaps are 19 and 23% wider. None of those was a one-electron level, or that of a hydroxyl's own search. Shallow forms may ionise in a larger cell. Nothing that this method gives for defects in this film has been checked against measurements. Against six measured amorphous oxides with Sn or Mg, HSE06's gaps were on average 31% too narrow, and HISS's and DD-PBE0's 12 and 15% off (root mean squares). What follows is of the same method in oxides of In, Ga and Zn alone. We found no measured thermodynamic level or formation energy of this defect in an amorphous film, so those and their trends with composition are unchecked. In crystalline ZnO, each method makes the vacancy deep, with no stable +1 charge, as is observed. Its filled level's depth there was 32% (1.0 eV) less than its absorption peak's energy in HSE06, which misses our bar of 0.8 eV, and 9 to 11% less in DD-PBE0 and HISS. With no bar set, 53 neutral vacancies' filled levels in amorphous InGaZnO₄ were compared with the mean optical depths of states in two sorts of transistor, which were put down to vacancies only by comparison with DFT. On average HSE06's were 17 and 31% too shallow, DD-PBE0's 36 and 13% too deep, and HISS's within 15%. HSE06's gap of amorphous InGaZnO₄ is 21% under measured ones, and DD-PBE0's and HISS's are 8 to 9% over."], "members": [{"member": "Ga:Sn = 1:1, in cells of 154 atoms, cooled at 30 K/ps", "note": "Over 12 of 12 sites, with a standard error of about 0.25.", "r²SCAN": 2.92, "HSE06": 3.05, "DD-PBE0": 3.92, "HISS": 4.05, "HSE06, relaxed": 3.16}, {"member": "In:Ga:Sn = 1:1:1, in cells of 152 atoms, cooled at 30 K/ps", "note": "Over 12 of 12 sites, with a standard error of about 0.19.", "r²SCAN": 2.2, "HSE06": 2.35, "DD-PBE0": 3.14, "HISS": 3.45, "HSE06, relaxed": 2.45}, {"member": "In:Ga:Sn = 4:1:1, in cells of 155 atoms, cooled at 30 K/ps", "note": "Over 24 of 24 sites, with a standard error of about 0.16.", "r²SCAN": 2.21, "HSE06": 2.25, "DD-PBE0": 2.91, "HISS": 3.31, "HSE06, relaxed": 2.34}, {"member": "In₂O₃, in cells of 150 atoms, cooled at 30 K/ps", "note": "Over 21 of 24 sites, with a standard error of about 0.10.", "r²SCAN": 1.26, "HSE06": 1.28, "DD-PBE0": 1.8, "HISS": 2.36, "HSE06, relaxed": 1.33}], "agreement": {"margin": 0.35, "all methods": {"on_each_member's_sign": {"agree": 4, "disagree": 0}, "on_each_pair's_order": {"agree": 5, "disagree": 0, "too_close_to_tell": 1}}, "HSE06 against r²SCAN": {"on_each_member's_sign": {"agree": 4, "disagree": 0}, "on_each_pair's_order": {"agree": 5, "disagree": 0, "too_close_to_tell": 1}, "mean_difference": 0.085, "mean_absolute_difference_as_percent_of_the_mean_size": 4.0, "mean_absolute_difference_in_changes_between_members_as_percent_of_their_mean_size": 9.6}, "DD-PBE0 against r²SCAN": {"on_each_member's_sign": {"agree": 4, "disagree": 0}, "on_each_pair's_order": {"agree": 5, "disagree": 0, "too_close_to_tell": 1}, "mean_difference": 0.795, "mean_absolute_difference_as_percent_of_the_mean_size": 37.0, "mean_absolute_difference_in_changes_between_members_as_percent_of_their_mean_size": 32.5}, "HISS against r²SCAN": {"on_each_member's_sign": {"agree": 4, "disagree": 0}, "on_each_pair's_order": {"agree": 5, "disagree": 0, "too_close_to_tell": 1}, "mean_difference": 1.15, "mean_absolute_difference_as_percent_of_the_mean_size": 53.3, "mean_absolute_difference_in_changes_between_members_as_percent_of_their_mean_size": 9.6}, "HSE06, relaxed against r²SCAN": {"on_each_member's_sign": {"agree": 4, "disagree": 0}, "on_each_pair's_order": {"agree": 5, "disagree": 0, "too_close_to_tell": 1}, "mean_difference": 0.173, "mean_absolute_difference_as_percent_of_the_mean_size": 8.0, "mean_absolute_difference_in_changes_between_members_as_percent_of_their_mean_size": 13.0}}}, {"quantity": "the mean over sites of the formation energy at charge 0, in eV", "methods_and_checks": ["Plane-wave PAW DFT, in periodic amorphous cells of 52 to 72 metal atoms that a learned potential quenched and r²SCAN relaxed. r²SCAN found the structures, and the hybrids are single points there. DD-PBE0 has 1/ε∞ of exact exchange, and HISS is a double range-separated hybrid. \"HSE06, relaxed\" is no single point, but has each structure converged again in HSE06. At each charge DFT relaxed starting structures about the site, and for a full shell that stayed there a learned potential proposed more. The lowest form at the site was taken, which needn't be the lowest in the cell. Where hops were searched, it then settled, step by step, into any lower minimum that it reaches with its electrons kept, either over less than 0.2 eV or, if that minimum is no hop away, by a way no higher than its lowest hop. Values are for the settled form unless they say otherwise. A vacancy lies at that O site of the perfect film which is left over when all O are matched to those by the least movement, so it can move while trapped electrons stay on some of the same metals. An ionised one often settles at another site, and its main level then includes that move. Annealing, which wasn't done, would let an ionised one find lower sites and the glass close up further about it, and so raise its levels. Where no other start held two electrons, some moved metals or an O by 1 to 3 Å to make room for them, and how fast such a form arises is unknown. A formation energy has the Fermi level at the conduction edge, counts O from ½O₂ and H from ½H₂ at rest, and has Kumagai and Oba's correction for a charge's images. A level (q/q′) is the Fermi level at which those charges tie. Levels are counted from the same method's conduction edge in the perfect cell, with its atoms at rest, so a negative one is in the gap and a positive one in the band. A site that has no such form, as one that traps nothing, has no value. Two sites of a cell that give the same values, as where they lead to one form, count once. The methods share their sites, so they can agree on a difference that is only the sites' scatter, and the margin is only about one standard error of a difference. A random sample of defects was repeated, across some tens of amorphous oxides of In or Sn with various other cations. From each method's conduction edge, 136 levels lay on average 0.53 eV higher in r²SCAN than in the RPA with G₀W₀'s edge, and 0.38 higher in HSE06 (20 and 14% of G₀W₀'s gap). DD-PBE0's and HISS's differed from the RPA's by 2 and 4% of it (root mean squares), though their gaps are 19 and 23% wider. None of those was a one-electron level, or that of a hydroxyl's own search. Shallow forms may ionise in a larger cell. Nothing that this method gives for defects in this film has been checked against measurements. Against six measured amorphous oxides with Sn or Mg, HSE06's gaps were on average 31% too narrow, and HISS's and DD-PBE0's 12 and 15% off (root mean squares). What follows is of the same method in oxides of In, Ga and Zn alone. We found no measured thermodynamic level or formation energy of this defect in an amorphous film, so those and their trends with composition are unchecked. In crystalline ZnO, each method makes the vacancy deep, with no stable +1 charge, as is observed. Its filled level's depth there was 32% (1.0 eV) less than its absorption peak's energy in HSE06, which misses our bar of 0.8 eV, and 9 to 11% less in DD-PBE0 and HISS. With no bar set, 53 neutral vacancies' filled levels in amorphous InGaZnO₄ were compared with the mean optical depths of states in two sorts of transistor, which were put down to vacancies only by comparison with DFT. On average HSE06's were 17 and 31% too shallow, DD-PBE0's 36 and 13% too deep, and HISS's within 15%. HSE06's gap of amorphous InGaZnO₄ is 21% under measured ones, and DD-PBE0's and HISS's are 8 to 9% over."], "members": [{"member": "Ga:Sn = 1:1, in cells of 154 atoms, cooled at 30 K/ps", "note": "Over 12 of 12 sites, with a standard error of about 0.17. At 1 of the film's sites the form at charge 0 lies over 1 eV above another trap that its search found, and such sites raise the mean. At 1 of those 12 sites it rests on a form that is shallow in r²SCAN, with a filled level over the conduction edge or within 0.3 eV of it, and half or more of such forms ionised in a larger cell of an In–Ga–Zn oxide.", "r²SCAN": 3.38, "HSE06": 3.17, "DD-PBE0": 3.24, "HISS": 3.56, "HSE06, relaxed": 3.17}, {"member": "In:Ga:Sn = 1:1:1, in cells of 152 atoms, cooled at 30 K/ps", "note": "Over 11 of 12 sites, with a standard error of about 0.18. At 1 of those 11 sites it rests on a form that is shallow in r²SCAN, with a filled level over the conduction edge or within 0.3 eV of it, and half or more of such forms ionised in a larger cell of an In–Ga–Zn oxide.", "r²SCAN": 3.27, "HSE06": 3.08, "DD-PBE0": 3.13, "HISS": 3.54, "HSE06, relaxed": 3.09}, {"member": "In:Ga:Sn = 4:1:1, in cells of 155 atoms, cooled at 30 K/ps", "note": "Over 22 of 24 sites, with a standard error of about 0.10. At 9 of those 22 sites it rests on a form that is shallow in r²SCAN, with a filled level over the conduction edge or within 0.3 eV of it, and half or more of such forms ionised in a larger cell of an In–Ga–Zn oxide.", "r²SCAN": 3.58, "HSE06": 3.36, "DD-PBE0": 3.39, "HISS": 3.83, "HSE06, relaxed": 3.35}, {"member": "In₂O₃, in cells of 150 atoms, cooled at 30 K/ps", "note": "Over 16 of 24 sites, with a standard error of about 0.07. At 12 of those 16 sites it rests on a form that is shallow in r²SCAN, with a filled level over the conduction edge or within 0.3 eV of it, and half or more of such forms ionised in a larger cell of an In–Ga–Zn oxide.", "r²SCAN": 3.31, "HSE06": 3.04, "DD-PBE0": 3.05, "HISS": 3.5, "HSE06, relaxed": 3.03}], "agreement": {"margin": 0.26, "all methods": {"on_each_member's_sign": {"agree": 4, "disagree": 0}, "on_each_pair's_order": {"agree": 1, "disagree": 0, "too_close_to_tell": 5}}, "HSE06 against r²SCAN": {"on_each_member's_sign": {"agree": 4, "disagree": 0}, "on_each_pair's_order": {"agree": 2, "disagree": 0, "too_close_to_tell": 4}, "mean_difference": -0.223, "mean_absolute_difference_as_percent_of_the_mean_size": 6.6, "mean_absolute_difference_in_changes_between_members_as_percent_of_their_mean_size": null}, "DD-PBE0 against r²SCAN": {"on_each_member's_sign": {"agree": 4, "disagree": 0}, "on_each_pair's_order": {"agree": 1, "disagree": 0, "too_close_to_tell": 5}, "mean_difference": -0.182, "mean_absolute_difference_as_percent_of_the_mean_size": 5.4, "mean_absolute_difference_in_changes_between_members_as_percent_of_their_mean_size": null}, "HISS against r²SCAN": {"on_each_member's_sign": {"agree": 4, "disagree": 0}, "on_each_pair's_order": {"agree": 2, "disagree": 0, "too_close_to_tell": 4}, "mean_difference": 0.223, "mean_absolute_difference_as_percent_of_the_mean_size": 6.6, "mean_absolute_difference_in_changes_between_members_as_percent_of_their_mean_size": null}, "HSE06, relaxed against r²SCAN": {"on_each_member's_sign": {"agree": 4, "disagree": 0}, "on_each_pair's_order": {"agree": 1, "disagree": 0, "too_close_to_tell": 5}, "mean_difference": -0.225, "mean_absolute_difference_as_percent_of_the_mean_size": 6.6, "mean_absolute_difference_in_changes_between_members_as_percent_of_their_mean_size": null}}}, {"quantity": "the mean over sites of the trapped electrons' Kohn–Sham level, where it's the highest filled one, at charge 0, from the conduction edge, in eV", "methods_and_checks": ["Plane-wave PAW DFT, in periodic amorphous cells of 52 to 72 metal atoms that a learned potential quenched and r²SCAN relaxed. r²SCAN found the structures, and the hybrids are single points there. DD-PBE0 has 1/ε∞ of exact exchange, and HISS is a double range-separated hybrid. \"HSE06, relaxed\" is no single point, but has each structure converged again in HSE06. At each charge DFT relaxed starting structures about the site, and for a full shell that stayed there a learned potential proposed more. The lowest form at the site was taken, which needn't be the lowest in the cell. Where hops were searched, it then settled, step by step, into any lower minimum that it reaches with its electrons kept, either over less than 0.2 eV or, if that minimum is no hop away, by a way no higher than its lowest hop. Values are for the settled form unless they say otherwise. A vacancy lies at that O site of the perfect film which is left over when all O are matched to those by the least movement, so it can move while trapped electrons stay on some of the same metals. An ionised one often settles at another site, and its main level then includes that move. Annealing, which wasn't done, would let an ionised one find lower sites and the glass close up further about it, and so raise its levels. Where no other start held two electrons, some moved metals or an O by 1 to 3 Å to make room for them, and how fast such a form arises is unknown. A formation energy has the Fermi level at the conduction edge, counts O from ½O₂ and H from ½H₂ at rest, and has Kumagai and Oba's correction for a charge's images. A level (q/q′) is the Fermi level at which those charges tie. Levels are counted from the same method's conduction edge in the perfect cell, with its atoms at rest, so a negative one is in the gap and a positive one in the band. A site that has no such form, as one that traps nothing, has no value. Two sites of a cell that give the same values, as where they lead to one form, count once. The methods share their sites, so they can agree on a difference that is only the sites' scatter, and the margin is only about one standard error of a difference. A random sample of defects was repeated, across some tens of amorphous oxides of In or Sn with various other cations. From each method's conduction edge, 136 levels lay on average 0.53 eV higher in r²SCAN than in the RPA with G₀W₀'s edge, and 0.38 higher in HSE06 (20 and 14% of G₀W₀'s gap). DD-PBE0's and HISS's differed from the RPA's by 2 and 4% of it (root mean squares), though their gaps are 19 and 23% wider. None of those was a one-electron level, or that of a hydroxyl's own search. Shallow forms may ionise in a larger cell. Nothing that this method gives for defects in this film has been checked against measurements. Against six measured amorphous oxides with Sn or Mg, HSE06's gaps were on average 31% too narrow, and HISS's and DD-PBE0's 12 and 15% off (root mean squares). What follows is of the same method in oxides of In, Ga and Zn alone. We found no measured thermodynamic level or formation energy of this defect in an amorphous film, so those and their trends with composition are unchecked. In crystalline ZnO, each method makes the vacancy deep, with no stable +1 charge, as is observed. Its filled level's depth there was 32% (1.0 eV) less than its absorption peak's energy in HSE06, which misses our bar of 0.8 eV, and 9 to 11% less in DD-PBE0 and HISS. With no bar set, 53 neutral vacancies' filled levels in amorphous InGaZnO₄ were compared with the mean optical depths of states in two sorts of transistor, which were put down to vacancies only by comparison with DFT. On average HSE06's were 17 and 31% too shallow, DD-PBE0's 36 and 13% too deep, and HISS's within 15%. HSE06's gap of amorphous InGaZnO₄ is 21% under measured ones, and DD-PBE0's and HISS's are 8 to 9% over."], "members": [{"member": "Ga:Sn = 1:1, in cells of 154 atoms, cooled at 30 K/ps", "note": "Over 12 of 12 sites, with a standard error of about 0.14. It leaves out any site whose level is buried in the valence band in one of these methods, and so may be too shallow. At 1 of those 12 sites it rests on a form that is shallow in r²SCAN, with a filled level over the conduction edge or within 0.3 eV of it, and half or more of such forms ionised in a larger cell of an In–Ga–Zn oxide.", "r²SCAN": -1.06, "HSE06": -1.69, "DD-PBE0": -2.58, "HISS": -2.3, "HSE06, relaxed": -1.81}, {"member": "In:Ga:Sn = 1:1:1, in cells of 152 atoms, cooled at 30 K/ps", "note": "Over 11 of 12 sites, with a standard error of about 0.11. It leaves out any site whose level is buried in the valence band in one of these methods, and so may be too shallow. At 1 of those 11 sites it rests on a form that is shallow in r²SCAN, with a filled level over the conduction edge or within 0.3 eV of it, and half or more of such forms ionised in a larger cell of an In–Ga–Zn oxide.", "r²SCAN": -0.71, "HSE06": -1.28, "DD-PBE0": -2.07, "HISS": -1.82, "HSE06, relaxed": -1.39}, {"member": "In:Ga:Sn = 4:1:1, in cells of 155 atoms, cooled at 30 K/ps", "note": "Over 22 of 24 sites, with a standard error of about 0.08. It leaves out any site whose level is buried in the valence band in one of these methods, and so may be too shallow. At 9 of those 22 sites it rests on a form that is shallow in r²SCAN, with a filled level over the conduction edge or within 0.3 eV of it, and half or more of such forms ionised in a larger cell of an In–Ga–Zn oxide.", "r²SCAN": -0.43, "HSE06": -0.91, "DD-PBE0": -1.58, "HISS": -1.39, "HSE06, relaxed": -1.08}, {"member": "In₂O₃, in cells of 150 atoms, cooled at 30 K/ps", "note": "Over 16 of 24 sites, with a standard error of about 0.07. It leaves out any site whose level is buried in the valence band in one of these methods, and so may be too shallow. At 12 of those 16 sites it rests on a form that is shallow in r²SCAN, with a filled level over the conduction edge or within 0.3 eV of it, and half or more of such forms ionised in a larger cell of an In–Ga–Zn oxide.", "r²SCAN": -0.16, "HSE06": -0.58, "DD-PBE0": -1.14, "HISS": -1.02, "HSE06, relaxed": -0.76}], "agreement": {"margin": 0.2, "all methods": {"on_each_member's_sign": {"agree": 3, "disagree": 0, "too_close_to_tell": 1}, "on_each_pair's_order": {"agree": 6, "disagree": 0}}, "HSE06 against r²SCAN": {"on_each_member's_sign": {"agree": 3, "disagree": 0, "too_close_to_tell": 1}, "on_each_pair's_order": {"agree": 6, "disagree": 0}, "mean_difference": -0.525, "mean_absolute_difference_as_percent_of_the_mean_size": 89.0, "mean_absolute_difference_in_changes_between_members_as_percent_of_their_mean_size": 24.2}, "DD-PBE0 against r²SCAN": {"on_each_member's_sign": {"agree": 3, "disagree": 0, "too_close_to_tell": 1}, "on_each_pair's_order": {"agree": 6, "disagree": 0}, "mean_difference": -1.25, "mean_absolute_difference_as_percent_of_the_mean_size": 212.3, "mean_absolute_difference_in_changes_between_members_as_percent_of_their_mean_size": 61.4}, "HISS against r²SCAN": {"on_each_member's_sign": {"agree": 3, "disagree": 0, "too_close_to_tell": 1}, "on_each_pair's_order": {"agree": 6, "disagree": 0}, "mean_difference": -1.04, "mean_absolute_difference_as_percent_of_the_mean_size": 176.7, "mean_absolute_difference_in_changes_between_members_as_percent_of_their_mean_size": 43.3}, "HSE06, relaxed against r²SCAN": {"on_each_member's_sign": {"agree": 3, "disagree": 0, "too_close_to_tell": 1}, "on_each_pair's_order": {"agree": 6, "disagree": 0}, "mean_difference": -0.67, "mean_absolute_difference_as_percent_of_the_mean_size": 113.6, "mean_absolute_difference_in_changes_between_members_as_percent_of_their_mean_size": 16.1}}}, {"quantity": "the mean over sites of the barrier of the lowest hop found at charge +2 (the vacancy moves), in eV", "methods_and_checks": ["Plane-wave PAW DFT, in periodic amorphous cells of 52 to 72 metal atoms that a learned potential quenched and r²SCAN relaxed. r²SCAN found the structures, and the hybrids are single points there. DD-PBE0 has 1/ε∞ of exact exchange, and HISS is a double range-separated hybrid. \"HSE06, relaxed\" is no single point, but has each structure converged again in HSE06. At each charge DFT relaxed starting structures about the site, and for a full shell that stayed there a learned potential proposed more. The lowest form at the site was taken, which needn't be the lowest in the cell. Where hops were searched, it then settled, step by step, into any lower minimum that it reaches with its electrons kept, either over less than 0.2 eV or, if that minimum is no hop away, by a way no higher than its lowest hop. Values are for the settled form unless they say otherwise. A vacancy lies at that O site of the perfect film which is left over when all O are matched to those by the least movement, so it can move while trapped electrons stay on some of the same metals. An ionised one often settles at another site, and its main level then includes that move. Annealing, which wasn't done, would let an ionised one find lower sites and the glass close up further about it, and so raise its levels. Where no other start held two electrons, some moved metals or an O by 1 to 3 Å to make room for them, and how fast such a form arises is unknown. A hop moves an O or H by over 1.5 Å to another site, or changes what an H is bonded to. It keeps any trapped electrons at every minimum and saddle on its way, and in r²SCAN has a barrier back of at least 0.15 eV. Its barrier is r²SCAN's highest saddle over the start, with no zero-point energy or correction for images. Where it has several, those within 0.1 eV of that one were tested too, and some lower ones, as where its prefactor is large. Its rate adds the waiting time over any of them that lengthens the wait by a quarter or more in some method. An untested one may still be the slowest. A rate is along that one way, and counts no time in any minimum but the start. A hop's end may fall further. A single hop may be undone, so these aren't the activation energies of diffusion. A hop is a site's lowest of its sort in r²SCAN, even where the defect would sooner ionise. A site has no value where none of that sort was converged, and may have none where its search suggests a lower one, so those that have one needn't be typical. Nor has it one in a method in which the hop is shallow, with a filled level at its start or a counted saddle over the conduction edge or within 0.3 eV of it. Two sites of a cell that give the same values, as where they lead to one form, count once. The methods share their sites, so they can agree on a difference that is only the sites' scatter, and the margin is only about one standard error of a difference. A random sample of defects was repeated, across some tens of amorphous oxides of In or Sn with various other cations. Against the RPA at the same structures, 227 barriers differed by 14% of their mean in r²SCAN, 8% in HSE06, 7% in DD-PBE0 and 18% in HISS (root mean squares). On average r²SCAN's were 7% lower, and HISS's 7% higher. The following tests are of the same methods in amorphous In–Ga–Zn oxides, and not in this film. Converged again in cells eight times as large, in r²SCAN at the lower cutoff, 61 barriers moved by 0.10 eV (root mean square; 12% of their mean), and most where the defect rearranges the film widely. Nine more had saddles whose filled level lay over r²SCAN's conduction edge or within 0.3 eV of it, and at least four of those ionised. Even with their electrons kept at the defect, the nine fell by 25% on average (17% in HSE06 at those structures), and two by over 75%. Nothing that this method gives for defects in this film has been checked against measurements. Against six measured amorphous oxides with Sn or Mg, HSE06's gaps were on average 31% too narrow, and HISS's and DD-PBE0's 12 and 15% off (root mean squares). What follows is of the same method in oxides of In, Ga and Zn alone. We found no measured barrier or rate that is known to be this defect's, so these values are unchecked. Models of films' anneals and transistors' drift that were built on like calculations have missed their tests against measurements."], "members": [{"member": "Ga:Sn = 1:1, in cells of 154 atoms, cooled at 30 K/ps", "note": "Over 11 of 12 sites, with a standard error of about 0.12.", "r²SCAN": 0.69, "HSE06": 0.7, "DD-PBE0": 0.71, "HISS": 0.75, "HSE06, relaxed": 0.7}, {"member": "In:Ga:Sn = 1:1:1, in cells of 152 atoms, cooled at 30 K/ps", "note": "Over 10 of 12 sites, with a standard error of about 0.10.", "r²SCAN": 0.72, "HSE06": 0.75, "DD-PBE0": 0.75, "HISS": 0.79, "HSE06, relaxed": 0.75}, {"member": "In:Ga:Sn = 4:1:1, in cells of 155 atoms, cooled at 30 K/ps", "note": "Over 22 of 24 sites, with a standard error of about 0.09.", "r²SCAN": 0.65, "HSE06": 0.7, "DD-PBE0": 0.71, "HISS": 0.8, "HSE06, relaxed": 0.69}, {"member": "In₂O₃, in cells of 150 atoms, cooled at 30 K/ps", "note": "Over 19 of 24 sites, with a standard error of about 0.07.", "r²SCAN": 0.59, "HSE06": 0.56, "DD-PBE0": 0.56, "HISS": 0.55, "HSE06, relaxed": 0.56}], "agreement": {"margin": 0.16, "all methods": {"on_each_member's_sign": {"agree": 4, "disagree": 0}, "on_each_pair's_order": {"agree": 0, "disagree": 0, "too_close_to_tell": 6}}, "HSE06 against r²SCAN": {"on_each_member's_sign": {"agree": 4, "disagree": 0}, "on_each_pair's_order": {"agree": 0, "disagree": 0, "too_close_to_tell": 6}, "mean_difference": 0.015, "mean_absolute_difference_as_percent_of_the_mean_size": 4.5, "mean_absolute_difference_in_changes_between_members_as_percent_of_their_mean_size": null}, "DD-PBE0 against r²SCAN": {"on_each_member's_sign": {"agree": 4, "disagree": 0}, "on_each_pair's_order": {"agree": 0, "disagree": 0, "too_close_to_tell": 6}, "mean_difference": 0.02, "mean_absolute_difference_as_percent_of_the_mean_size": 5.3, "mean_absolute_difference_in_changes_between_members_as_percent_of_their_mean_size": null}, "HISS against r²SCAN": {"on_each_member's_sign": {"agree": 4, "disagree": 0}, "on_each_pair's_order": {"agree": 0, "disagree": 0, "too_close_to_tell": 6}, "mean_difference": 0.06, "mean_absolute_difference_as_percent_of_the_mean_size": 12.1, "mean_absolute_difference_in_changes_between_members_as_percent_of_their_mean_size": null}, "HSE06, relaxed against r²SCAN": {"on_each_member's_sign": {"agree": 4, "disagree": 0}, "on_each_pair's_order": {"agree": 0, "disagree": 0, "too_close_to_tell": 6}, "mean_difference": 0.0125, "mean_absolute_difference_as_percent_of_the_mean_size": 4.2, "mean_absolute_difference_in_changes_between_members_as_percent_of_their_mean_size": null}}}, {"quantity": "the mean over sites of log10 of the rate per second of the lowest hop found at charge +2 (the vacancy moves), at 400 °C", "methods_and_checks": ["Plane-wave PAW DFT, in periodic amorphous cells of 52 to 72 metal atoms that a learned potential quenched and r²SCAN relaxed. r²SCAN found the structures, and the hybrids are single points there. DD-PBE0 has 1/ε∞ of exact exchange, and HISS is a double range-separated hybrid. \"HSE06, relaxed\" is no single point, but has each structure converged again in HSE06. At each charge DFT relaxed starting structures about the site, and for a full shell that stayed there a learned potential proposed more. The lowest form at the site was taken, which needn't be the lowest in the cell. Where hops were searched, it then settled, step by step, into any lower minimum that it reaches with its electrons kept, either over less than 0.2 eV or, if that minimum is no hop away, by a way no higher than its lowest hop. Values are for the settled form unless they say otherwise. A vacancy lies at that O site of the perfect film which is left over when all O are matched to those by the least movement, so it can move while trapped electrons stay on some of the same metals. An ionised one often settles at another site, and its main level then includes that move. Annealing, which wasn't done, would let an ionised one find lower sites and the glass close up further about it, and so raise its levels. Where no other start held two electrons, some moved metals or an O by 1 to 3 Å to make room for them, and how fast such a form arises is unknown. A hop moves an O or H by over 1.5 Å to another site, or changes what an H is bonded to. It keeps any trapped electrons at every minimum and saddle on its way, and in r²SCAN has a barrier back of at least 0.15 eV. Its barrier is r²SCAN's highest saddle over the start, with no zero-point energy or correction for images. Where it has several, those within 0.1 eV of that one were tested too, and some lower ones, as where its prefactor is large. Its rate adds the waiting time over any of them that lengthens the wait by a quarter or more in some method. An untested one may still be the slowest. A rate is along that one way, and counts no time in any minimum but the start. A hop's end may fall further. A single hop may be undone, so these aren't the activation energies of diffusion. A hop is a site's lowest of its sort in r²SCAN, even where the defect would sooner ionise. A site has no value where none of that sort was converged, and may have none where its search suggests a lower one, so those that have one needn't be typical. Nor has it one in a method in which the hop is shallow, with a filled level at its start or a counted saddle over the conduction edge or within 0.3 eV of it. Rates are from harmonic transition-state theory with quantum modes and no thermal expansion, times Skodje and Truhlar's tunnelling factor for a parabolic barrier. A prefactor is one saddle's rate divided by exp(−barrier/kT), so it includes the zero-point energy, which the barrier leaves out. Every method's rate has r²SCAN's prefactor, in which any other mode within 15 cm⁻¹ of zero counts as 15. Two sites of a cell that give the same values, as where they lead to one form, count once. The methods share their sites, so they can agree on a difference that is only the sites' scatter, and the margin is only about one standard error of a difference. A random sample of defects was repeated, across some tens of amorphous oxides of In or Sn with various other cations. Against the RPA at the same structures, 227 barriers differed by 14% of their mean in r²SCAN, 8% in HSE06, 7% in DD-PBE0 and 18% in HISS (root mean squares). On average r²SCAN's were 7% lower, and HISS's 7% higher. The following tests are of the same methods in amorphous In–Ga–Zn oxides, and not in this film. Converged again in cells eight times as large, in r²SCAN at the lower cutoff, 61 barriers moved by 0.10 eV (root mean square; 12% of their mean), and most where the defect rearranges the film widely. Nine more had saddles whose filled level lay over r²SCAN's conduction edge or within 0.3 eV of it, and at least four of those ionised. Even with their electrons kept at the defect, the nine fell by 25% on average (17% in HSE06 at those structures), and two by over 75%. Nothing that this method gives for defects in this film has been checked against measurements. Against six measured amorphous oxides with Sn or Mg, HSE06's gaps were on average 31% too narrow, and HISS's and DD-PBE0's 12 and 15% off (root mean squares). What follows is of the same method in oxides of In, Ga and Zn alone. We found no measured barrier or rate that is known to be this defect's, so these values are unchecked. Models of films' anneals and transistors' drift that were built on like calculations have missed their tests against measurements."], "members": [{"member": "Ga:Sn = 1:1, in cells of 154 atoms, cooled at 30 K/ps", "note": "Over 10 of 12 sites, with a standard error of about 0.85.", "r²SCAN": 7.4, "HSE06": 7.3, "DD-PBE0": 7.2, "HISS": 6.9, "HSE06, relaxed": 7.3}, {"member": "In:Ga:Sn = 1:1:1, in cells of 152 atoms, cooled at 30 K/ps", "note": "Over 10 of 12 sites, with a standard error of about 0.66.", "r²SCAN": 7.7, "HSE06": 7.5, "DD-PBE0": 7.5, "HISS": 7.2, "HSE06, relaxed": 7.5}, {"member": "In:Ga:Sn = 4:1:1, in cells of 155 atoms, cooled at 30 K/ps", "note": "Over 22 of 24 sites, with a standard error of about 0.60. At 1 of the 24 sites the hop is too fast for the theory in some method, and the mean takes its formula's rate all the same, up to kT/h.", "r²SCAN": 8.3, "HSE06": 7.9, "DD-PBE0": 7.9, "HISS": 7.1, "HSE06, relaxed": 7.9}, {"member": "In₂O₃, in cells of 150 atoms, cooled at 30 K/ps", "note": "Over 20 of 24 sites, with a standard error of about 0.55.", "r²SCAN": 8.0, "HSE06": 8.2, "DD-PBE0": 8.2, "HISS": 8.1, "HSE06, relaxed": 8.2}], "agreement": {"margin": 1.21, "all methods": {"on_each_member's_sign": {"agree": 4, "disagree": 0}, "on_each_pair's_order": {"agree": 0, "disagree": 0, "too_close_to_tell": 6}}, "HSE06 against r²SCAN": {"on_each_member's_sign": {"agree": 4, "disagree": 0}, "on_each_pair's_order": {"agree": 0, "disagree": 0, "too_close_to_tell": 6}, "mean_difference": -0.125, "mean_absolute_difference_as_percent_of_the_mean_size": 2.9, "mean_absolute_difference_in_changes_between_members_as_percent_of_their_mean_size": null}, "DD-PBE0 against r²SCAN": {"on_each_member's_sign": {"agree": 4, "disagree": 0}, "on_each_pair's_order": {"agree": 0, "disagree": 0, "too_close_to_tell": 6}, "mean_difference": -0.15, "mean_absolute_difference_as_percent_of_the_mean_size": 3.2, "mean_absolute_difference_in_changes_between_members_as_percent_of_their_mean_size": null}, "HISS against r²SCAN": {"on_each_member's_sign": {"agree": 4, "disagree": 0}, "on_each_pair's_order": {"agree": 0, "disagree": 0, "too_close_to_tell": 6}, "mean_difference": -0.525, "mean_absolute_difference_as_percent_of_the_mean_size": 7.3, "mean_absolute_difference_in_changes_between_members_as_percent_of_their_mean_size": null}, "HSE06, relaxed against r²SCAN": {"on_each_member's_sign": {"agree": 4, "disagree": 0}, "on_each_pair's_order": {"agree": 0, "disagree": 0, "too_close_to_tell": 6}, "mean_difference": -0.125, "mean_absolute_difference_as_percent_of_the_mean_size": 2.9, "mean_absolute_difference_in_changes_between_members_as_percent_of_their_mean_size": null}}}, {"quantity": "the mean over sites of the barrier of the lowest hop found at charge 0 (the vacancy moves), in eV", "methods_and_checks": ["Plane-wave PAW DFT, in periodic amorphous cells of 52 to 72 metal atoms that a learned potential quenched and r²SCAN relaxed. r²SCAN found the structures, and the hybrids are single points there. DD-PBE0 has 1/ε∞ of exact exchange, and HISS is a double range-separated hybrid. \"HSE06, relaxed\" is no single point, but has each structure converged again in HSE06. At each charge DFT relaxed starting structures about the site, and for a full shell that stayed there a learned potential proposed more. The lowest form at the site was taken, which needn't be the lowest in the cell. Where hops were searched, it then settled, step by step, into any lower minimum that it reaches with its electrons kept, either over less than 0.2 eV or, if that minimum is no hop away, by a way no higher than its lowest hop. Values are for the settled form unless they say otherwise. A vacancy lies at that O site of the perfect film which is left over when all O are matched to those by the least movement, so it can move while trapped electrons stay on some of the same metals. An ionised one often settles at another site, and its main level then includes that move. Annealing, which wasn't done, would let an ionised one find lower sites and the glass close up further about it, and so raise its levels. Where no other start held two electrons, some moved metals or an O by 1 to 3 Å to make room for them, and how fast such a form arises is unknown. A hop moves an O or H by over 1.5 Å to another site, or changes what an H is bonded to. It keeps any trapped electrons at every minimum and saddle on its way, and in r²SCAN has a barrier back of at least 0.15 eV. Its barrier is r²SCAN's highest saddle over the start, with no zero-point energy or correction for images. Where it has several, those within 0.1 eV of that one were tested too, and some lower ones, as where its prefactor is large. Its rate adds the waiting time over any of them that lengthens the wait by a quarter or more in some method. An untested one may still be the slowest. A rate is along that one way, and counts no time in any minimum but the start. A hop's end may fall further. A single hop may be undone, so these aren't the activation energies of diffusion. A hop is a site's lowest of its sort in r²SCAN, even where the defect would sooner ionise. A site has no value where none of that sort was converged, and may have none where its search suggests a lower one, so those that have one needn't be typical. Nor has it one in a method in which the hop is shallow, with a filled level at its start or a counted saddle over the conduction edge or within 0.3 eV of it. Two sites of a cell that give the same values, as where they lead to one form, count once. The methods share their sites, so they can agree on a difference that is only the sites' scatter, and the margin is only about one standard error of a difference. A random sample of defects was repeated, across some tens of amorphous oxides of In or Sn with various other cations. Against the RPA at the same structures, 227 barriers differed by 14% of their mean in r²SCAN, 8% in HSE06, 7% in DD-PBE0 and 18% in HISS (root mean squares). On average r²SCAN's were 7% lower, and HISS's 7% higher. The following tests are of the same methods in amorphous In–Ga–Zn oxides, and not in this film. Converged again in cells eight times as large, in r²SCAN at the lower cutoff, 61 barriers moved by 0.10 eV (root mean square; 12% of their mean), and most where the defect rearranges the film widely. Nine more had saddles whose filled level lay over r²SCAN's conduction edge or within 0.3 eV of it, and at least four of those ionised. Even with their electrons kept at the defect, the nine fell by 25% on average (17% in HSE06 at those structures), and two by over 75%. Nothing that this method gives for defects in this film has been checked against measurements. Against six measured amorphous oxides with Sn or Mg, HSE06's gaps were on average 31% too narrow, and HISS's and DD-PBE0's 12 and 15% off (root mean squares). What follows is of the same method in oxides of In, Ga and Zn alone. We found no measured barrier or rate that is known to be this defect's, so these values are unchecked. Models of films' anneals and transistors' drift that were built on like calculations have missed their tests against measurements."], "members": [{"member": "Ga:Sn = 1:1, in cells of 154 atoms, cooled at 30 K/ps", "note": "Over 8 of 12 sites, with a standard error of about 0.33. In r²SCAN the defect would probably ionise first at 7 of them, and the hop is shallow at 7 of them, where a larger cell would probably lower its barrier.", "DD-PBE0": 1.73}, {"member": "In:Ga:Sn = 1:1:1, in cells of 152 atoms, cooled at 30 K/ps", "note": "Over 6 of 12 sites, with a standard error of about 0.18. In r²SCAN the defect would probably ionise first at 5 of them, and the hop is shallow at 5 of them, where a larger cell would probably lower its barrier.", "DD-PBE0": 1.64}, {"member": "In:Ga:Sn = 4:1:1, in cells of 155 atoms, cooled at 30 K/ps", "note": "Over 6 of 24 sites, with a standard error of about 0.40. In r²SCAN the defect would probably ionise first at 5 of them, and the hop is shallow at 3 of them, where a larger cell would probably lower its barrier.", "DD-PBE0": 1.73}]}, {"quantity": "the mean over sites of log10 of the rate per second of the lowest hop found at charge 0 (the vacancy moves), at 400 °C", "methods_and_checks": ["Plane-wave PAW DFT, in periodic amorphous cells of 52 to 72 metal atoms that a learned potential quenched and r²SCAN relaxed. r²SCAN found the structures, and the hybrids are single points there. DD-PBE0 has 1/ε∞ of exact exchange, and HISS is a double range-separated hybrid. \"HSE06, relaxed\" is no single point, but has each structure converged again in HSE06. At each charge DFT relaxed starting structures about the site, and for a full shell that stayed there a learned potential proposed more. The lowest form at the site was taken, which needn't be the lowest in the cell. Where hops were searched, it then settled, step by step, into any lower minimum that it reaches with its electrons kept, either over less than 0.2 eV or, if that minimum is no hop away, by a way no higher than its lowest hop. Values are for the settled form unless they say otherwise. A vacancy lies at that O site of the perfect film which is left over when all O are matched to those by the least movement, so it can move while trapped electrons stay on some of the same metals. An ionised one often settles at another site, and its main level then includes that move. Annealing, which wasn't done, would let an ionised one find lower sites and the glass close up further about it, and so raise its levels. Where no other start held two electrons, some moved metals or an O by 1 to 3 Å to make room for them, and how fast such a form arises is unknown. A hop moves an O or H by over 1.5 Å to another site, or changes what an H is bonded to. It keeps any trapped electrons at every minimum and saddle on its way, and in r²SCAN has a barrier back of at least 0.15 eV. Its barrier is r²SCAN's highest saddle over the start, with no zero-point energy or correction for images. Where it has several, those within 0.1 eV of that one were tested too, and some lower ones, as where its prefactor is large. Its rate adds the waiting time over any of them that lengthens the wait by a quarter or more in some method. An untested one may still be the slowest. A rate is along that one way, and counts no time in any minimum but the start. A hop's end may fall further. A single hop may be undone, so these aren't the activation energies of diffusion. A hop is a site's lowest of its sort in r²SCAN, even where the defect would sooner ionise. A site has no value where none of that sort was converged, and may have none where its search suggests a lower one, so those that have one needn't be typical. Nor has it one in a method in which the hop is shallow, with a filled level at its start or a counted saddle over the conduction edge or within 0.3 eV of it. Rates are from harmonic transition-state theory with quantum modes and no thermal expansion, times Skodje and Truhlar's tunnelling factor for a parabolic barrier. A prefactor is one saddle's rate divided by exp(−barrier/kT), so it includes the zero-point energy, which the barrier leaves out. Every method's rate has r²SCAN's prefactor, in which any other mode within 15 cm⁻¹ of zero counts as 15. Two sites of a cell that give the same values, as where they lead to one form, count once. The methods share their sites, so they can agree on a difference that is only the sites' scatter, and the margin is only about one standard error of a difference. A random sample of defects was repeated, across some tens of amorphous oxides of In or Sn with various other cations. Against the RPA at the same structures, 227 barriers differed by 14% of their mean in r²SCAN, 8% in HSE06, 7% in DD-PBE0 and 18% in HISS (root mean squares). On average r²SCAN's were 7% lower, and HISS's 7% higher. The following tests are of the same methods in amorphous In–Ga–Zn oxides, and not in this film. Converged again in cells eight times as large, in r²SCAN at the lower cutoff, 61 barriers moved by 0.10 eV (root mean square; 12% of their mean), and most where the defect rearranges the film widely. Nine more had saddles whose filled level lay over r²SCAN's conduction edge or within 0.3 eV of it, and at least four of those ionised. Even with their electrons kept at the defect, the nine fell by 25% on average (17% in HSE06 at those structures), and two by over 75%. Nothing that this method gives for defects in this film has been checked against measurements. Against six measured amorphous oxides with Sn or Mg, HSE06's gaps were on average 31% too narrow, and HISS's and DD-PBE0's 12 and 15% off (root mean squares). What follows is of the same method in oxides of In, Ga and Zn alone. We found no measured barrier or rate that is known to be this defect's, so these values are unchecked. Models of films' anneals and transistors' drift that were built on like calculations have missed their tests against measurements."], "members": [{"member": "Ga:Sn = 1:1, in cells of 154 atoms, cooled at 30 K/ps", "note": "Over 8 of 12 sites, with a standard error of about 2.12. In r²SCAN the defect would probably ionise first at 7 of them, and the hop is shallow at 7 of them, where a larger cell would probably lower its barrier.", "DD-PBE0": 1.2}, {"member": "In:Ga:Sn = 1:1:1, in cells of 152 atoms, cooled at 30 K/ps", "note": "Over 6 of 12 sites, with a standard error of about 1.22. In r²SCAN the defect would probably ionise first at 5 of them, and the hop is shallow at 5 of them, where a larger cell would probably lower its barrier.", "DD-PBE0": 2.4}, {"member": "In:Ga:Sn = 4:1:1, in cells of 155 atoms, cooled at 30 K/ps", "note": "Over 6 of 24 sites, with a standard error of about 2.86. In r²SCAN the defect would probably ionise first at 5 of them, and the hop is shallow at 3 of them, where a larger cell would probably lower its barrier.", "DD-PBE0": 0.2}]}]}